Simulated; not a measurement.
{"material": "amorphous Ge₃₇Si₁₈Se₄₅", "nominal_atomic_percent": {"Ge": 37.0, "Se": 45.0, "Si": 18.0}, "how_its_cells_were_made": "A learned potential (a NEP) cooled 6 melts of about 100 atoms (starting temperature 1200 K) at 0.7 K/ps, under 0.3 GPa, and another, PET-MAD, annealed them. VASP, in r²SCAN+rVV10 without spin, then relaxed each glass's atoms and volume at 0 K. The melts were cooled under a load, which was chosen to bring six trial glasses near their measured densities. So fast a quench leaves more disorder than a real glass has, and the composition may really crystallise or unmix.", "cells": 6, "density": {"method": "The volume that VASP's r²SCAN+rVV10 gave after the learned potential's quench.", "known_error": "It was about 4% under the measured density in 32 chalcogenide glasses and films.", "g_per_cm3": 4.21}, "thermal_conductivity": {"method": "Calculated by the harmonic theory of Allen and Feldman, in r²SCAN+rVV10 without spin, by our plane-wave PAW DFT code. That relaxed each cell's atoms again at its volume, to 0.003 eV/Å, and found its force constants by perturbation theory, at 300 eV and Γ. They were interpolated to 4×4×4 wavevectors, with the long-ranged forces of the Born charges. Those forces are left out in cells 1, 2 and 4, and the levels there are smeared by 0.05 eV. A mode's diffusivity sums its couplings to the others by the heat flux, and we gave that sum's delta function a Gaussian's standard deviation of 0.49 to 0.51 meV, which is four spacings of the lower half of the modes. The modes have Bose–Einstein statistics, and the structure is frozen at every temperature. Anharmonicity, the long free paths of sound waves, any electrons' heat and a film's interfaces are left out.", "known_error": "It usually reads low, and it failed its check on changes. For about 35 chalcogenide glasses and films at room temperature, it gave a median of about 0.75 of the measured value, and 0.6 to 1.15 for eight in ten. Most bulk selenides read about 0.7, as did Ge₂Sb₂Te₅, the best-measured film, while one laboratory's films and two Te-rich glasses mostly read high. It followed the changes among bulk Ge–Ga–Se glasses, but among like tellurides it did worse than assuming none. Other temperatures are unchecked, and many such glasses soften or crystallise below 600 K.", "numerical_tests": "In tests on about ten chalcogenide cells, another k-point moved the value at 300 K by up to 4%, and the recommended 500 eV by about 1% at most. Leaving out the Born charges' forces lowered it by 2 to 6%. VASP's force constants, with our own sum, gave 7% more in one cell. Twice the atoms moved GeSe₂'s by −1 ± 3%.", "at_300_k_w_per_m_k": 0.199, "its_standard_error_over_the_cells": 0.003, "by_cell_at_300_k_w_per_m_k": {"1": 0.192, "2": 0.202, "3": 0.21, "4": 0.199, "5": 0.203, "6": 0.187}, "thermal_diffusivity_at_300_k_mm2_per_s": 0.139, "by_temperature_w_per_m_k": {"100 K": 0.172, "150 K": 0.187, "200 K": 0.193, "250 K": 0.197, "300 K": 0.199, "400 K": 0.201, "500 K": 0.202, "600 K": 0.202}, "notes_on_the_results": {"cautions": ["Cell 1: Its response to a field was very uneven, or off by over 10% by the program's estimate, so it was run again without the field."]}}, "minimum_thermal_conductivity": {"method": "Cahill and Pohl's formula, for comparison, with the speeds of sound from Voigt's averages of VASP's r²SCAN+rVV10 elastic constants. For those a learned potential proposed how the ions follow a strain.", "known_error": "It reads high. For about 35 chalcogenides, the value at 300 K was a median 1.3 times the measured one, and 1.1 to 2.1 for eight in ten. Such cells' Young's moduli average about 14% under the measured ones, so the speeds are probably a little low.", "longitudinal_and_transverse_speeds_km_per_s": [3.15, 1.81], "at_300_k_w_per_m_k": 0.41, "at_high_temperature_w_per_m_k": 0.42}, "thermodynamics": {"method": "Our harmonic sums over the same r²SCAN+rVV10 modes of our DFT code, at constant volume.", "known_error": "They weren't checked against measurements. They leave out anharmonicity, expansion, the glass transition and the configurational entropy.", "heat_capacity_j_per_g_k": {"100 K": 0.225, "150 K": 0.279, "200 K": 0.31, "250 K": 0.328, "300 K": 0.339, "400 K": 0.352, "500 K": 0.358, "600 K": 0.361}, "vibrational_entropy_at_300_k_j_per_k_and_mole_of_atoms": 35.5, "zero_point_energy_mev_per_atom": 34.2}, "vibrations": {"method": "Our sums over the same harmonic r²SCAN+rVV10 modes and Allen–Feldman diffusivities of our DFT code, with the cells pooled. A participation ratio is 1 where all atoms share a mode's energy equally.", "known_error": "They weren't checked against measurements. In four cells of various glasses, VASP's wavenumbers agreed within about 5 cm⁻¹ (root mean square). So small a cell describes the lowest band poorly, and overstates a localised mode's participation ratio.", "columns": ["per cent of the modes", "their mean diffusivity in mm²/s", "per cent of the conductivity at 300 K", "their mean participation ratio at Γ", "per cent of the infrared intensity at Γ, by the Born charges of cells 3, 5 and 6"], "by_wavenumber_per_cm": {"0 to 50": [9.4, 0.406, 29.9, 0.35, 1.6], "50 to 100": [23.3, 0.224, 40.6, 0.43, 5.5], "100 to 150": [16.8, 0.126, 16.1, 0.4, 5.9], "150 to 200": [11.3, 0.081, 6.8, 0.26, 9.0], "200 to 250": [13.5, 0.041, 3.9, 0.19, 13.3], "250 to 300": [8.4, 0.021, 1.2, 0.12, 7.5], "300 to 350": [2.3, 0.008, 0.1, 0.04, 6.7], "350 to 400": [5.5, 0.017, 0.6, 0.05, 19.0], "400 to 450": [6.2, 0.02, 0.7, 0.06, 21.0], "450 to 500": [3.1, 0.011, 0.2, 0.04, 10.3], "500 to 550": [0.2, 0.0, 0.0, 0.02, 0.2]}}, "dielectric_response": {"method": "Perturbation theory in r²SCAN+rVV10 by our DFT code, on one shifted k-point, with the ions' part from the harmonic modes at Γ. One soft mode can dominate that part in a cell, so these are medians over cells 3, 5 and 6.", "known_error": "These weren't checked against measurements, and defect levels in a quenched cell's gap can inflate them. In 99 chalcogenide cells the electronic constant was a median 6% above that of a method in VASP, and the static one 9%. In cells 3, 5 and 6, the program warned that the k-points may be too few for this response.", "electronic_dielectric_constant": 10.1, "static_dielectric_constant": 14.6, "mean_born_charges_e": {"Ge": 1.01, "Se": -1.64, "Si": 1.99}}, "run_times": ["r²SCAN+rVV10 relaxation, perturbation theory with a field and Allen–Feldman sums in our DFT code, 4 runs (100 atoms): 732 to 882 s each on 16 vCPUs (AMD EPYC).", "r²SCAN+rVV10 relaxation, perturbation theory and Allen–Feldman sums in our DFT code, 3 runs (100 atoms): 719 to 730 s each on 16 vCPUs (AMD EPYC)."]}